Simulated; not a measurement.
{"formula": "BaNb(PO4)2", "space_group": "C2/m", "property": "band gap and magnetic moments under pressure", "method": {"name": "r²SCAN, from cells of slightly less and more volume with the shape and atoms relaxed, at 0 K", "program": "dft", "known_error": "In our tests of r²SCAN on nine mostly stiff crystals without moments, the gap's dE/d ln V was on average 1.0 eV from the measured one and its dE/dP 7 meV per GPa, though a soft crystal's error per GPa can be many times that, and those tests say nothing of a magnet's slopes."}, "notes": ["The remaining notes are on the crystal's structure and ground state.", "r²SCAN can choose the wrong magnetic order, or give one to a crystal that really has none."], "caution": "Some of these results are doubtful; see the notes after them.", "structure": {"cell": {"a": 8.402, "b": 5.304, "c": 7.913, "beta": 95.05}, "sites": [["Ba", "2a", 0, 0, 0], ["Nb", "2c", 0, 0, 0.5], ["P", "4i", 0.3668, 0, 0.7167], ["O", "4i", 0.2285, 0, 0.5732], ["O", "4i", 0.3106, 0, 0.8927], ["O", "8j", 0.0331, 0.2607, 0.3081]], "relaxed_in": "r²SCAN", "starting_structure": "a calculated one, made by putting other elements into a structure from the Materials Project or the Crystallography Open Database and relaxing it with the learned potential PET-OMat"}, "values": {"gap_slope_with_pressure_meV_per_GPa": null, "gap_slope_with_log_volume_eV": null, "least_direct_gap_slope_with_log_volume_eV": 1.04, "log_moment_slope_with_log_volume": 0.13, "hydrostatic_bulk_modulus_GPa": 55.0}, "ground_state": {"method": "r²SCAN", "program": "dft", "energy_above_hull_meV_per_atom": 13, "band_gap_eV": 0.92, "magnetic_order": "antiferromagnetic"}, "notes_on_the_results": {"notes": ["With 2% less and more volume (steps of 0.02 in ln V), and the shape and atoms relaxed, in the same magnetic order, the pressure changes by +1.11 and −1.09 GPa, which is a bulk modulus of 55.0 GPa. Each 1% of volume changes a by 0.61%, b by 0.02% and c by 0.34%, and the angles too.", "The r²SCAN gap changes by −38 meV when squeezed and by +27 meV when stretched. Those make no single slope, as the top of the valence bands moves to another k-point when stretched. The squeezed side alone gives a dE/d ln V of 1.89 eV and the stretched side 1.36, and neither counts as a result.", "The least direct gap changes by −19 meV when squeezed and by +22 meV when stretched, so its dE/d ln V is 1.04 eV and its dE/dP is −19.0 meV per GPa.", "The integral of the spin density's size, which is 0.09 μB per atom, changes by −0.28% when squeezed and by +0.24% when stretched, so d ln m/d ln V is 0.13.", "The remaining notes are on the crystal's structure and ground state.", "Without a U, the gap in r²SCAN of a compound with moments on an open d shell can be several times too narrow."]}, "run_times": {"this_property": ["r²SCAN relaxation in a fixed cell, 11 runs (24 atoms, 112 k-points, spin-polarised): from 41 s (3 steps) to 81 s (6 steps) on 16 vCPUs (AMD EPYC), summing to 11 min.", "r²SCAN single point with band energies, 3 runs (24 atoms, 112 k-points, spin-polarised): from 40 s to 61 s (both of those: bands at 78 k-points) on 16 vCPUs (AMD EPYC), summing to 2.4 min.", "Together these used 3.6 vCPU-hours."]}}